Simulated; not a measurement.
{"formula": "V3Pd12Al", "space_group": "P4/mmm", "property": "electric field gradients and quadrupole couplings", "method": {"name": "r²SCAN", "program": "our DFT code", "known_error": "In our tests on 74 crystals, none a known magnet or with a U, 83 quadrupole couplings lay typically 10% from the measured ones, but small ones can be far off, and in four salts with nearly degenerate d orbitals Fe's Mössbauer splittings were mostly 1.6 to 3 times too large."}, "notes": ["The gradients are for atoms at rest. Vzz is the tensor's principal value of largest size. A coupling is the size of eQVzz/h, for the isotope's tabulated quadrupole moment Q (Stone, IAEA, INDC(NDS)-0833, 2021). A site's number counts its element's sites in the structure's order.", "The gradients are those of the magnetic state, whose order, uneven filling of the orbitals or slight distortion can give a site a gradient or an asymmetry that the structure's symmetry forbids. Where it makes a site's atoms differ, the largest is given. An NQR line leaves out the hyperfine field of that order, which would split it.", "The remaining notes are on the crystal's structure and ground state.", "r²SCAN can give a metal moments that are too large, or that the real one lacks, and can choose the wrong order."], "caution": "Some of these results are doubtful; see the notes after them.", "values": {"sites": {"V1": {"Vzz_1e21_V_per_m2": 0.32, "asymmetry": 0.0, "isotope": "51V", "quadrupole_coupling_size_MHz": 0.401, "highest_NQR_line_MHz": 0.086}, "V2": {"Vzz_1e21_V_per_m2": -1.23, "asymmetry": 0.0, "isotope": "51V", "quadrupole_coupling_size_MHz": 1.55, "highest_NQR_line_MHz": 0.332}, "Pd1": {"Vzz_1e21_V_per_m2": -5.36, "asymmetry": 0.0, "isotope": "105Pd", "quadrupole_coupling_size_MHz": 85.5, "highest_NQR_line_MHz": 25.6}, "Pd2": {"Vzz_1e21_V_per_m2": -6.54, "asymmetry": 0.0, "isotope": "105Pd", "quadrupole_coupling_size_MHz": 104, "highest_NQR_line_MHz": 31.3}, "Pd3": {"Vzz_1e21_V_per_m2": -7.63, "asymmetry": 0.0, "isotope": "105Pd", "quadrupole_coupling_size_MHz": 122, "highest_NQR_line_MHz": 36.5}, "Pd4": {"Vzz_1e21_V_per_m2": -5.7, "asymmetry": 0.05, "isotope": "105Pd", "quadrupole_coupling_size_MHz": 91.0, "highest_NQR_line_MHz": 27.3}, "Pd5": {"Vzz_1e21_V_per_m2": -6.92, "asymmetry": 0.06, "isotope": "105Pd", "quadrupole_coupling_size_MHz": 110, "highest_NQR_line_MHz": 33.1}, "Al": {"Vzz_1e21_V_per_m2": 0.04}}}, "structure": {"cell": {"a": 3.872, "c": 15.552}, "sites": [["V", "1a", 0, 0, 0], ["V", "2g", 0, 0, 0.2519], ["Pd", "1c", 0.5, 0.5, 0], ["Pd", "1d", 0.5, 0.5, 0.5], ["Pd", "2h", 0.5, 0.5, 0.2504], ["Pd", "4i", 0, 0.5, 0.1257], ["Pd", "4i", 0, 0.5, 0.3746], ["Al", "1b", 0, 0, 0.5]], "relaxed_in": "r²SCAN", "starting_structure": "a calculated one from the Alexandria database"}, "ground_state": {"method": "r²SCAN", "program": "our DFT code", "energy_above_hull_meV_per_atom": 4, "magnetic_order": "antiferromagnetic"}, "notes_on_the_results": {"notes": ["At Al, a coarser mesh of k-points changes the gradient by 21%.", "By Löwdin's projections, Al's p orbital along the axis of Vzz holds 0.71 electrons, and the two across it 0.67 each on average. These counts move charge from anions to cations, so they compare only between sites with like neighbours, and to about 0.03 electron. In our tests an imbalance of under 0.2 electron followed the gradient poorly.", "The gradient at Pd1, Pd2, Pd3, Pd4 and Pd5 is what is left of large parts that cancel. In our repeats of gradients over 0.3 × 10²¹ V/m² that passed our other checks, our DFT code's and VASP's sizes differed by over a quarter at 3 of 36 sites of Pd and 12 of 55 of Pt.", "At V1, V2, Pd1, Pd2, Pd3, Pd4 and Pd5, a coarser mesh of k-points may change the gradient by up to a quarter, or by 0.04 × 10²¹ V/m² where it is small.", "At Al the asymmetry comes out as 0.00, with Vzz along c, and 27Al's coupling and highest NQR line as 0.138 and 0.042 MHz. Only Vzz is given as a value, and it shows only that the gradient is near zero, since in a metal so small a one may be mostly the k-mesh's noise."]}, "run_times": {"this_property": ["Our DFT code, r²SCAN single point with electric field gradients, 2 runs (32 atoms, spin-polarised): 55 s (128 k-points) and 1.9 min (256 k-points) on 16 vCPUs (AMD EPYC).", "Our DFT code, r²SCAN single point (32 atoms, 400 k-points, spin-polarised): 2.2 min on 16 vCPUs (AMD EPYC).", "Together these used 80 vCPU-minutes."]}}